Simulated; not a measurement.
{"step": "SiH3OCH(CH2N(CH3)2)(CH3)* → dmap* + SiH3*", "abbreviations": {"dmap": "1-dimethylamino-2-propoxide, C5H12NO"}, "face": "Ni(111)", "about": "Part of a network of reactions for the thermal atomic layer deposition of Ni on itself. The slab was cut from the crystal at rev-vdW-DF2's lattice (a = 3.497 Å), and is 6.1 Å thick, with its lowest 50% of atoms held. It's a magnet in rev-vdW-DF2, with up to 0.7 μB on an atom, and the learned potentials that proposed its structures take no spin. In rev-vdW-DF2's tests of this slab with Cl, CO and an adatom, a finer k-mesh than the energies' moved an energy of adsorption by up to 0.01 eV (0.8%), a wider cell (where the site was the same) by 0.007 eV (0.4%), and more held layers by 0.01 eV (0.6%), where the percentages are of those energies' mean size. r²SCAN+rVV10 makes the clean slab a stronger magnet than rev-vdW-DF2 does (0.81 μB an atom against 0.65), and can stand apart on it: counted from CH₄ and H₂, it puts a C atom 0.48 eV higher, against at most 0.13 on the pure metals without spin.", "method": "Plane-wave PAW DFT in our DFT code. rev-vdW-DF2 made the structures and vibrations, from starts that learned potentials proposed, and r²SCAN+rVV10, optB88-vdW and RPBE are single points on those structures. optB88-vdW is close kin to rev-vdW-DF2, so their agreement shows little, and RPBE has no dispersion, so it binds large fragments too weakly. A star marks what is adsorbed. Each fragment is alone in its cell on a clean face, where a film that grows is crowded and rough. Energies are electronic, with no zero-point energy unless they say so. The slab is Ni64, with its lowest 32 atoms held, in a cell of 0.85 nm² by 27.5 Å, with a dipole correction. Its k-mesh is 2×2 shifted for structures and 3×3 shifted for energies, which are extrapolated from a Gaussian smearing of 0.2 eV. Each energy had a search for lower electronic states. rev-vdW-DF2's also tested for a magnet, and the other methods have spin only where it found one. Wavenumbers are with the slab held still, so by the reduced mass the stretch of a bond to one of its atoms is too low, by up to about half where that atom is much the lighter. Reactants and products are each at their lowest found, and apart, from runs that aren't among those timed here. For a metal complex that any cycle doses, a whole silane, H2, O2, O3 and N2O, that is only among the forms in which it lands from the gas. Free molecules and solids were relaxed in rev-vdW-DF2 too, in cells and meshes of their own, and each method has one cutoff for them and the slab. Atoms count as bonded within 1.22 times the sum of their covalent radii plus 0.1 Å, and hollows of different stacking aren't told apart.", "search": "The learned potential PET-MAD began 36 scans and 80 guesses with the bonds half made, and refined the lowest. Another learned potential climbed from 32 copies of the lowest tops. DFT tried 4 of the lowest paths, and a lower one may exist. Moves between sites and conformers are taken to be faster than the step. One calculator jumped between all these structures, which is the likely cause of any warning on its trajectory's energy.", "known_errors": ["Against 15 barriers of small molecules on Ru, Rh, Ir and NiAl, derived from measurements (three are those of functionals that match molecular beams, one of them RPBE), the mean absolute error was 0.41 eV (46% of the mean size) in rev-vdW-DF2, 0.50 (55%) in r²SCAN+rVV10, 0.35 (39%) in optB88-vdW and 0.16 (18%) in RPBE. On average rev-vdW-DF2 put the 7 from the gas 0.56 eV (77%) too low, the 5 splittings on the surface 0.29 eV (31%) too low and the 3 recombinations 0.28 eV (22%) too high. In rev-vdW-DF2, 29 differences between them of over 0.2 eV (0.87 on average) were 58% off, and 86% had the right sign. So rev-vdW-DF2 missed our pass mark (0.2 eV and 25%, with differences under 50% off and 85% right in sign). RPBE met it. Trends between faces are barely tested. No measured case had a halogen, a precursor or a large ligand, or was on Mo or a silicide.", "A random 162 steps were searched again on PET-MAD alone, about three times as hard and from another seed. In rev-vdW-DF2 its top was over 0.1 eV lower (about 14% of a typical barrier) in 24, and that much higher in 11. Only 10 of the lower ones were converged saddles that lead to the products, and those were at most 0.5 eV lower.", "As a test of the program alone, VASP made r²SCAN+rVV10 single points on the same structures for 1099 steps of smaller fragments without spin. Its barriers differed from our DFT code's by a mean 0.004 eV (0.6% of their mean size), and by at most 0.03."], "outcome": "On the lowest proposed path DFT couldn't converge this step's saddle, so the barrier is only an estimate, which may be too high or too low. The top is no stationary point: DFT relaxed it with its reacting coordinates held where PET-MAD's path was highest, and with springs on any other bond within the adsorbate that was about to part. ", "reaction_energy_eV": {"rev-vdW-DF2": -1.61, "r²SCAN+rVV10": -2.23, "optB88-vdW": -1.39, "RPBE": -0.54, "range": "1.69 eV, 117% of their mean size (0.84 eV without RPBE)", "signs": "agree"}, "in_rev-vdW-DF2": {"apart": {"SiH3OCH(CH2N(CH3)2)(CH3)*": "no bond to the slab", "dmap*": "O to 3 Ni; N to 1 Ni", "SiH3*": "Si to 3 Ni; H to 1 Ni (×2)"}, "at_the_top": {"bonds_to_the_slab_Å": "none, and the nearest contact is 2.31 Å", "own_bonds_Å": {"C1–C5": 1.52, "C5–C7": 1.53, "C7–N10": 1.46, "N10–C11": 1.46, "N10–C15": 1.45, "C5–O19": 1.41, "O19–Si20": 1.66, "Si20–H21": 1.5, "Si20–H22": 1.5, "Si20–H23": 1.5}, "bader_charge_e": -0.0, "bader_charges_e": {"C1": 0.02, "C5": 0.53, "C7": 0.33, "N10": -0.99, "C11": 0.34, "C15": 0.32, "O19": -1.36, "Si20": 2.8}, "work_function_eV": {"clean": 5.33, "with_it": 5.07}, "moment_of_the_cell_μB": {"clean": 41.45, "with_it": 41.35}, "largest_move_of_a_slab_atom_Å": 0.02, "structure_Å": "C1 0.00 0.00 3.27; H2 0.30 0.97 2.85; H3 -0.41 0.17 4.28; H4 -0.79 -0.43 2.64; C5 1.19 -0.94 3.35; H6 1.61 -1.06 2.31; C7 0.78 -2.31 3.88; H8 0.15 -2.83 3.12; H9 0.17 -2.16 4.78; N10 1.95 -3.09 4.27; C11 1.65 -4.11 5.27; H12 1.18 -3.64 6.15; H13 2.59 -4.58 5.60; H14 0.98 -4.90 4.88; C15 2.67 -3.65 3.14; H16 3.59 -4.15 3.48; H17 2.97 -2.86 2.44; H18 2.05 -4.40 2.58; O19 2.19 -0.34 4.15; Si20 3.33 -1.02 5.15; H21 4.04 0.22 5.59; H22 4.37 -1.87 4.48; H23 2.81 -1.65 6.40"}}, "notes": ["SiH3OCH(CH2N(CH3)2)(CH3)* is taken as it lands from the gas, with no full bond from its Si to the slab. A form with one may be much lower, and may be the one in which it lands on another face.", "Past the top further bonds part, to give dmap* + SiH* + 2 H*, so the path doesn't end at the equation's products, and any backward rate follows only from detailed balance.", "In RPBE the reactant lies above the free molecule at this structure, so that method's rates here mean little."], "doubts": ["Some of these results are doubtful; see the notes after them."], "notes_on_the_results": {"doubts": ["On PET-MAD the molecule broke as it landed in 67 of 112 tries, so it probably also has a faster way to split than this one."]}, "run_times": ["a search for a fragment's poses with the learned potential PET-MAD (87 atoms): 979 s on 16 vCPUs (AMD EPYC).", "a search for a step's saddles with the learned potential PET-MAD (87 atoms): 2,953 s on 16 vCPUs (Intel Xeon).", "rev-vdW-DF2 search for a saddle and its ends in our DFT code, with the learned potential PET-MAD choosing the steps (87 atoms): 12,058 s on 16 vCPUs (Intel Xeon).", "rev-vdW-DF2 relaxation of a slab in our DFT code (64 atoms): 78 s on 16 vCPUs (AMD EPYC).", "rev-vdW-DF2 single point on a slab in our DFT code, with a search for lower electronic states, 3 runs (64 to 87 atoms): 201 to 412 s each on 16 vCPUs (AMD EPYC, Intel Xeon).", "r²SCAN+rVV10 single point on a slab in our DFT code, with a search for lower electronic states, 2 runs (64 to 87 atoms): 792 to 915 s each on 16 vCPUs (Intel Xeon).", "optB88-vdW single point on a slab in our DFT code, with a search for lower electronic states, 2 runs (64 to 87 atoms): 238 to 243 s each on 16 vCPUs (AMD EPYC).", "RPBE single point on a slab in our DFT code, with a search for lower electronic states, 2 runs (64 to 87 atoms): 162 to 346 s each on 16 vCPUs (AMD EPYC, Intel Xeon).", "searches for saddles and their ends with a learned potential, and not DFT (87 atoms): 9 s on one shared H100.", "rev-vdW-DF2 force constants of an adsorbate by finite differences in our DFT code, 4 runs (87 atoms): 969 to 2,720 s each on 16 vCPUs (AMD EPYC, Intel Xeon)."]}